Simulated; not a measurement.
{"formula": "HgCd2S3", "space_group": "Cmc2_1", "property": "point defect", "of": {"defect": "Nd on Hg's site"}, "method": {"name": "HSE06 supercell at one k-point, with the atoms held where r²SCAN+rVV10 left them after a search in PBEsol, and corrected for its size, with the 4f electrons of Nd held in the core, as many as Nd³⁺ has", "program": "VASP 6.6.1, with our DFT code for the band gap and the permittivities, and pydefect 0.10.1 for the correction", "known_error": "This sort of defect wasn't checked systematically, but donors' levels deeper than 0.1 eV were 0.3 eV from measured ones on average, and anion vacancies' 0.5 eV; any level at which the 4f shell of Nd gains or loses an electron is missing, and so is any charge that needs one."}, "notes": ["Charges from +1 to −1 were calculated, in a supercell of 48 atoms whose images lie 9.9 Å apart. There, at one mean-value k-point, away from Γ, VASP relaxed eleven defect structures with PBEsol, and then, with r²SCAN+rVV10, the best at each charge that the defect held. A relaxation stops, often at its first step in the second functional, once it is predicted to gain under 4 meV more in the first or 8 meV in the second, and that gain is counted. One that runs out of steps may have up to 50 meV left. The size correction (after Kumagai and Oba) uses a static permittivity of 11.0 to 12.2 by axis.", "Only the nearest neighbours are listed, so longer bonds may be left out.", "A shallow level's depth isn't the hybrid's own, since the model takes its mass and permittivity from the study in r²SCAN.", "The remaining notes are on the crystal's structure and ground state.", "Without spin–orbit coupling, a narrow gap in r²SCAN+rVV10 of a compound of Sb, Te, Hg or Tl can be too wide as well as too narrow."], "caution": "Some of these results are doubtful; see the notes after them.", "values": {"host_band_gap_eV": 1.61, "stable_charges": [1, 0], "transition_levels": [{"charges": "+1/0", "above_valence_band_eV": 1.6, "below_conduction_band_eV": 0.01, "kind": "shallow donor"}]}, "structure": {"cell": {"a": 12.447, "b": 7.189, "c": 6.767}, "sites": [["Hg", "4a", 0, 0.1678, 0], ["Cd", "8b", 0.1669, 0.3331, 0.4997], ["S", "4a", 0, 0.1683, 0.6216], ["S", "8b", 0.1679, 0.3351, 0.125]], "relaxed_in": "r²SCAN+rVV10", "starting_structure": "a calculated one from the Alexandria database"}, "ground_state": {"method": "r²SCAN+rVV10", "program": "our DFT code", "energy_above_hull_meV_per_atom": 17, "magnetic_order": "none"}, "notes_on_the_results": {"notes": ["VASP then ran HSE06 on two of the defect's structures and on the perfect cell, with the atoms held. Those are the states that were stable in r²SCAN or might become so, and the hybrid hasn't tested any other charge. The valence-band top is the perfect cell's highest level, moved by r²SCAN's step from its k-point to the true top, and the gap of 1.6 eV is HSE06's by our DFT code. These values leave out spin–orbit coupling, which narrows the ground state's gap by 0.02 eV.", "As the Fermi level rises through the gap, the defect's charge goes from +1 to 0. (+1/0) is shallow: no deeper state of its electron was found, and a hydrogen-like model with a calculated band mass of 0.13 free-electron masses binds it by roughly 0.014 eV. No negative state was found to be stable in the gap.", "Counting from the valence-band top, the study from r²SCAN+rVV10's energies, in the same gap, has (+1/0) shallow, about 0.014 eV from the conduction-band bottom by a hydrogen-like model.", "At a charge of +1, it has 4 S at 2.69 Å, where Hg had 4 S at 2.56 Å.", "In HSE06 some of the charge is in a band at a charge of 0, so that state is left out.", "The 4f electrons of Nd are held in the core, so any band edge, level or trapping that they would bring is left out. At a charge of −1 the extra electrons spread widely from each of the search's usual starting structures that settled in PBEsol, whose conduction band lies too low. So four distorted starting structures were relaxed again at a k-point where that band lies 0.90 eV higher. The lowest structure that kept those electrons localised was relaxed in r²SCAN+rVV10 at the usual k-point, and kept them there too.", "These further numbers aren't settled. A state at a charge of 0 isn't counted, since some of the charge is in a band. If it is counted, then by HSE06's own states, at +1 and 0, (+1/0) lies 0.78 eV inside the conduction band. The energy of so spread an electron depends on the cell. At its one k-point, the perfect crystal's lowest empty level lies 1.01 eV above the conduction-band bottom, and the electron gains up to 0.11 eV by exchange with itself."]}, "run_times": {"this_property": ["Our DFT code, r²SCAN single point, 2 runs (12 atoms): 9 s (36 k-points) and 24 s (128 k-points) on 4 vCPUs (AMD EPYC).", "Our DFT code, r²SCAN single point with band energies, 2 runs (12 atoms, 36 k-points): 11 s (bands at 4 k-points) and 29 s (bands at 55 k-points) on 4 vCPUs (AMD EPYC).", "Our DFT code, HSE06 single point (12 atoms, 64 k-points): 2.5 min on 16 vCPUs (Intel Xeon).", "Our DFT code, r²SCAN single point with band energies (12 atoms, 64 k-points, bands at 4 k-points): 25 s on 4 vCPUs (Intel Xeon).", "Our DFT code, r²SCAN DFPT Γ-point phonons, permittivity and Born charges with their ground state (12 atoms, 96 k-points, 336-point k-mesh for the density and further k-points of its own for the field's response): 4.8 min on 16 vCPUs (Intel Xeon).", "pydefect, finite-size charge corrections, 12 runs: 2 to 4 s each on 4 vCPUs, summing to 26 s.", "Its runs, timed or not, include those on the perfect crystal, and the semilocal search for the defect's structures."]}}